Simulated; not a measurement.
{"series": "OH on the dangling bonds in a stack of amorphous HfO₂ on monolayer MoS₂", "what_changes": "the site", "about": "These values are gathered from the members' own records, and the series may have further members that aren't given here. A pair of members is compared in the methods that have both. The methods disagree on it if two put it in opposite orders, each by more than any stated margin, and it's otherwise too close to tell if one is within that margin. Signs are counted likewise. A percentage is null where the mean size is within the margin. Agreement between methods doesn't show that they're right.", "quantities": [{"quantity": "the binding energy against the free atoms or radicals, in eV, with the Fermi level at mid-gap in monolayer MoS₂", "methods_and_checks": ["Plane-wave PAW DFT, with waves that fade out about a cutoff of 510 eV and end at 561, the one k-point (¼, ¼, ¼) and 0.01 eV of Gaussian smearing. The meta-GGA r²SCAN and the screened hybrid HSE06 each relaxed all the atoms, at a fixed lattice. In this stack r²SCAN has rVV10 and HSE06 has D3(BJ), and the others have no dispersion. In the model that corrects for periodic images, the sheet has its bulk crystal's permittivities over one layer's spacing, and a further 0.6 Å of vacuum, with smoothed edges, parts it from the insulator on each side. That width was fitted to the far atoms' potentials in 58 charged states of such stacks with glasses, and in five with h-BN. The learned potential PET-MAD proposed the forms. Each defect is in its lowest held charge, and a group such as OH is whole unless a note says otherwise. A layer's band edges are calculated apart, in the same functional on a k-mesh, and lined up by the potential at its inner atoms. They are the bulk material's, and lack a thin layer's confinement, though a monolayer's are those of the lone sheet. A crystal's have r²SCAN's shift from spin–orbit coupling, which nothing else has, and a glass's lie in the tails of its bands. Against 10 measured activation energies of H₂'s reaction with dangling bonds and of the H's loss, with zero-point terms, HSE06 was 0.35 eV off on average (16% of their size). That missed our marks, but beat predicting no change between like cases. The others' mean misses were: HISS 0.36 eV (17%), r²SCAN 0.39 eV (18%). At the Si and Ge of a channel, its barriers counted from H₂ in the gas were on average 0.33 eV too low (21%), and its energies to free an H atom 0.48 eV too high (18%). Some of the measured barriers count from H₂ dissolved in the oxide, which could move that first error by 0.1 eV (6%) either way. Those are all in Si, SiGe, SiC or SiO₂, and no other material's, passivant's or step's energy was checked. r²SCAN's anharmonic X–H stretches were on average 2.6% from 12 measured ones, some of them on free surfaces. That failed our check, as it did no better between like cases than predicting no change. Against 10 measured levels of dangling bonds at Si and SiC under SiO₂, HSE06 was 0.58 eV off on average (28% of the gap). That failed our check, as it did no better between like cases than predicting no change. On Si its +1/0 levels were on average 0.31 eV too low (28%), and its 0/−1 levels 0.13 eV too high (12%). On SiC those of a C adatom over a second-layer C, which may not be the measured centre, were 2.01 eV too high (62%). Against 46 measured levels of main-group defects in bulk crystals, placed in the middle of such stacks' channels, HSE06 gave a value for 43, and was 0.13 eV off on average (7% of the gap). That missed our marks, but beat predicting no change between like cases. Against 24 measured levels of transition metals placed likewise, HSE06 was 0.18 eV off on average (13% of the gap). That passed our check. Against 9 measured levels in insulators, which are less surely assigned, HSE06 gave a value for 7, and was 0.54 eV off on average (8% of the insulator's calculated gap), mostly too low. That missed our marks, but beat predicting no change between like cases. Against 36 measured valence offsets at insulators, HSE06 was 0.73 eV off on average (36% of their size), mostly too low. That missed our marks, but beat predicting no change between like cases. HSE06's isotropic hyperfine couplings were a median of 22% from 9 measured ones. That missed our marks, but beat predicting no change between like cases."], "members": [{"member": "a dangling bond on O, backed by one Hf, at H194, 2.0 Å into the amorphous HfO₂ from interface 1, monolayer MoS₂ under amorphous HfO₂", "note": "At mid-gap HSE06 has the charge −1 when bare, and +1 with the passivant. The stack was built round an H atom at this site, so a larger passivant may have less room than one that was there as the insulator grew. In HSE06 the passivant isn't only a cap, as it also bonds to other atoms: in charge +1 and 0, Hf79. Such a charge's energies aren't those of one bond. In HSE06's charge +2 the group has come apart, as H200 has left it. In HSE06's charge +1 the group has come apart, as H200 has left it. With the passivant: In HSE06's charge +2 and +1 every held start rebonded, so that the defect left the site at which it was made, or spread into the glass. A level to a charge that stayed includes that rearrangement, which needn't be undone when the carrier returns.", "HSE06": 2.34, "HISS": 2.23, "r²SCAN": 2.05}, {"member": "a dangling bond on O, backed by three Hf, at H191, 2.0 Å into the amorphous HfO₂ from interface 1, monolayer MoS₂ under amorphous HfO₂", "note": "At mid-gap HSE06 has the charge −1 when bare, and 0 with the passivant. The stack was built round an H atom at this site, so a larger passivant may have less room than one that was there as the insulator grew. In HSE06 the passivant isn't only a cap, as it also bonds to other atoms: in charge 0, Hf53. Such a charge's energies aren't those of one bond. ", "HSE06": 1.51, "HISS": 1.26, "r²SCAN": 1.29}], "agreement": {"margin": 0.05, "all methods": {"on_each_member's_sign": {"agree": 2, "disagree": 0}, "on_each_pair's_order": {"agree": 1, "disagree": 0}}, "HISS against HSE06": {"on_each_member's_sign": {"agree": 2, "disagree": 0}, "on_each_pair's_order": {"agree": 1, "disagree": 0}, "mean_difference": -0.18, "mean_absolute_difference_as_percent_of_the_mean_size": 9.4, "mean_absolute_difference_in_changes_between_members_as_percent_of_their_mean_size": 16.9}, "r²SCAN against HSE06": {"on_each_member's_sign": {"agree": 2, "disagree": 0}, "on_each_pair's_order": {"agree": 1, "disagree": 0}, "mean_difference": -0.255, "mean_absolute_difference_as_percent_of_the_mean_size": 13.2, "mean_absolute_difference_in_changes_between_members_as_percent_of_their_mean_size": 8.4}}}, {"quantity": "the energy that passivation takes up, in eV, with atoms exchanged with their elements and the Fermi level at mid-gap in monolayer MoS₂", "methods_and_checks": ["Plane-wave PAW DFT, with waves that fade out about a cutoff of 510 eV and end at 561, the one k-point (¼, ¼, ¼) and 0.01 eV of Gaussian smearing. The meta-GGA r²SCAN and the screened hybrid HSE06 each relaxed all the atoms, at a fixed lattice. In this stack r²SCAN has rVV10 and HSE06 has D3(BJ), and the others have no dispersion. In the model that corrects for periodic images, the sheet has its bulk crystal's permittivities over one layer's spacing, and a further 0.6 Å of vacuum, with smoothed edges, parts it from the insulator on each side. That width was fitted to the far atoms' potentials in 58 charged states of such stacks with glasses, and in five with h-BN. The learned potential PET-MAD proposed the forms. Each defect is in its lowest held charge, and a group such as OH is whole unless a note says otherwise. A layer's band edges are calculated apart, in the same functional on a k-mesh, and lined up by the potential at its inner atoms. They are the bulk material's, and lack a thin layer's confinement, though a monolayer's are those of the lone sheet. A crystal's have r²SCAN's shift from spin–orbit coupling, which nothing else has, and a glass's lie in the tails of its bands. Against 10 measured activation energies of H₂'s reaction with dangling bonds and of the H's loss, with zero-point terms, HSE06 was 0.35 eV off on average (16% of their size). That missed our marks, but beat predicting no change between like cases. The others' mean misses were: HISS 0.36 eV (17%), r²SCAN 0.39 eV (18%). At the Si and Ge of a channel, its barriers counted from H₂ in the gas were on average 0.33 eV too low (21%), and its energies to free an H atom 0.48 eV too high (18%). Some of the measured barriers count from H₂ dissolved in the oxide, which could move that first error by 0.1 eV (6%) either way. Those are all in Si, SiGe, SiC or SiO₂, and no other material's, passivant's or step's energy was checked. r²SCAN's anharmonic X–H stretches were on average 2.6% from 12 measured ones, some of them on free surfaces. That failed our check, as it did no better between like cases than predicting no change. Against 10 measured levels of dangling bonds at Si and SiC under SiO₂, HSE06 was 0.58 eV off on average (28% of the gap). That failed our check, as it did no better between like cases than predicting no change. On Si its +1/0 levels were on average 0.31 eV too low (28%), and its 0/−1 levels 0.13 eV too high (12%). On SiC those of a C adatom over a second-layer C, which may not be the measured centre, were 2.01 eV too high (62%). Against 46 measured levels of main-group defects in bulk crystals, placed in the middle of such stacks' channels, HSE06 gave a value for 43, and was 0.13 eV off on average (7% of the gap). That missed our marks, but beat predicting no change between like cases. Against 24 measured levels of transition metals placed likewise, HSE06 was 0.18 eV off on average (13% of the gap). That passed our check. Against 9 measured levels in insulators, which are less surely assigned, HSE06 gave a value for 7, and was 0.54 eV off on average (8% of the insulator's calculated gap), mostly too low. That missed our marks, but beat predicting no change between like cases. Against 36 measured valence offsets at insulators, HSE06 was 0.73 eV off on average (36% of their size), mostly too low. That missed our marks, but beat predicting no change between like cases. HSE06's isotropic hyperfine couplings were a median of 22% from 9 measured ones. That missed our marks, but beat predicting no change between like cases."], "members": [{"member": "a dangling bond on O, backed by one Hf, at H194, 2.0 Å into the amorphous HfO₂ from interface 1, monolayer MoS₂ under amorphous HfO₂", "note": "At mid-gap HSE06 has the charge −1 when bare, and +1 with the passivant. The stack was built round an H atom at this site, so a larger passivant may have less room than one that was there as the insulator grew. In HSE06 the passivant isn't only a cap, as it also bonds to other atoms: in charge +1 and 0, Hf79. Such a charge's energies aren't those of one bond. In HSE06's charge +2 the group has come apart, as H200 has left it. In HSE06's charge +1 the group has come apart, as H200 has left it. With the passivant: In HSE06's charge +2 and +1 every held start rebonded, so that the defect left the site at which it was made, or spread into the glass. A level to a charge that stayed includes that rearrangement, which needn't be undone when the carrier returns.", "HSE06": -1.95, "HISS": -2.0, "r²SCAN": -1.59}, {"member": "a dangling bond on O, backed by three Hf, at H191, 2.0 Å into the amorphous HfO₂ from interface 1, monolayer MoS₂ under amorphous HfO₂", "note": "At mid-gap HSE06 has the charge −1 when bare, and 0 with the passivant. The stack was built round an H atom at this site, so a larger passivant may have less room than one that was there as the insulator grew. In HSE06 the passivant isn't only a cap, as it also bonds to other atoms: in charge 0, Hf53. Such a charge's energies aren't those of one bond. ", "HSE06": -1.12, "HISS": -1.03, "r²SCAN": -0.84}], "agreement": {"margin": 0.05, "all methods": {"on_each_member's_sign": {"agree": 2, "disagree": 0}, "on_each_pair's_order": {"agree": 1, "disagree": 0}}, "HISS against HSE06": {"on_each_member's_sign": {"agree": 2, "disagree": 0}, "on_each_pair's_order": {"agree": 1, "disagree": 0}, "mean_difference": 0.02, "mean_absolute_difference_as_percent_of_the_mean_size": 4.6, "mean_absolute_difference_in_changes_between_members_as_percent_of_their_mean_size": 16.9}, "r²SCAN against HSE06": {"on_each_member's_sign": {"agree": 2, "disagree": 0}, "on_each_pair's_order": {"agree": 1, "disagree": 0}, "mean_difference": 0.32, "mean_absolute_difference_as_percent_of_the_mean_size": 20.8, "mean_absolute_difference_in_changes_between_members_as_percent_of_their_mean_size": 9.6}}}]}